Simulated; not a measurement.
{"material": "amorphous AlGaO₃ on monolayer MoTe₂", "family": "amorphous insulators on monolayer channels", "design": {"channel": "MoTe2", "host": "Al", "guest": "Ga", "share": 0.5, "nitrogen": 0}, "what": "one periodic stack of amorphous AlGaO₃ and monolayer MoTe₂, with two interfaces", "formula": "Al34Ga34Mo12H8O106Te24", "method": "A stack is periodic, with one perfect trigonal prismatic sheet of 12 formula units between the two faces of a film of the insulator. The film was melted and quenched alone by the learned potential PET-MAD, with every mass set to 25 u, and four hydrogens on each face, which extra anions balance (two H₂O in an oxide). Restraints kept it within 21 Å, the anions apart, and each hydrogen on an anion near its face. That potential, with D3's dispersion, laid the sheet on the film and set the stack's height. Then r²SCAN+rVV10 relaxed its atoms for up to about eight steps at Γ, and r²SCAN at one other k-point lined up the sheet and the film's middle by the potentials at their atoms. The insulator's edges are medians over 6 cells of the glass alone, which PET-MAD quenched and r²SCAN relaxed. They are from PBE0 with 1/ε∞ of exact exchange, in one snapshot of PET-MAD's zero-point and 300 K vibrations. The sheet is cut from the 2H crystal, as r²SCAN+rVV10 relaxes that. Its edges are the free sheet's in HSE06, each moved as spin–orbit coupling moves r²SCAN's. The code is our DFT code, but for the crystal, the spin–orbit shifts and the glass's ε∞, which are VASP's.", "check_against_measurements": {"summary": "This method failed its check, against 20 barriers for holes by photoemission on MoS₂ and WS₂ of one or more layers. A change of insulator was 1.31 eV off (root mean square), where 0.5 was allowed and predicting no change gives 1.28. The values were 1.0 eV off, and the worst, one each of TiO₂ and ZnO, 2.5 eV. Three changes of channel on silica were 0.95 eV off, against 0.57. Six conduction edges by internal photoemission were from 0.4 eV too low to 1.4 eV too high. These figures are from before hydrogen was tethered to the anions in the melt. The channel's gap, which the barrier for electrons subtracts, is unchecked, as are the density, the permittivity and the bonds.", "properties": {}}, "caveats": ["The barriers rest on the dipoles of the film's faces, which the potential and the assumed amount of hydrogen set, and the standard errors leave that out. The potential feels no long-range field, and nothing keeps a film unpolarised. So a stack's barriers are for the film's middle, between faces whose own can differ by 2 eV. An insulator that is grown on a sheet may meet it quite differently, and its screening of the sheet's gap isn't included.", "A stack has a gap if r²SCAN gives it over 0.3 eV at its one k-point. The others are averaged in, and the mean is unsound if they are the majority.", "By our own rule, a cell is partly crystallised if its cations' strongest Bragg peak is over half a perfect crystal's. Glassy ones have 0.15 to 0.4 of it, and some lie between.", "The hybrid's gaps of these glasses can miss those of real films by about 2 eV either way. Silica's is 9.9 eV against a measured 8.9 (Afanas'ev and Stesmans, 2000).", "The quick quench leaves defects in some films, such as molecules of water, or silicon with under four anions."], "this_stack": {"electron_barrier_ev": 1.352, "hole_barrier_ev": 3.103, "r2scan_gap_at_one_k_point_ev": 1.505}, "mean_of_all_stacks": {"electron_barrier_ev": 0.5, "hole_barrier_ev": 3.954, "percent_with_a_gap": 100.0}, "partly_crystallised": false, "strongest_bragg_peak_of_the_cations": 0.157, "closest_pair_across_without_hydrogen": {"atoms": "Te–Ga", "angstrom": 2.7}, "hydrogens_on_no_anion": 0, "oxygens_with_two_or_more_hydrogens": 0, "quench_ps": 14.7, "structure_from_learned_potential": {"lattice_angstrom": [[12.271, 0.0, 0.0], [-6.135, 10.627, 0.0], [0.0, 0.0, 25.509]], "sites_fractional": [["Mo", 0.1971, 0.6953, 0.0542], ["Te", 0.8651, 0.3635, 0.9817], ["Te", 0.8615, 0.3618, 0.1236], ["Mo", 0.3636, 0.0301, 0.0542], ["Te", 0.031, 0.6977, 0.9839], ["Te", 0.0289, 0.695, 0.1239], ["Mo", 0.1971, 0.1971, 0.0525], ["Te", 0.8646, 0.8622, 0.9825], ["Te", 0.8609, 0.8619, 0.1238], ["Mo", 0.3628, 0.5296, 0.0519], ["Te", 0.0298, 0.1987, 0.9835], ["Te", 0.0284, 0.1958, 0.1225], ["Mo", 0.53, 0.8626, 0.053], ["Te", 0.1954, 0.5296, 0.9825], ["Te", 0.1982, 0.5286, 0.1244], ["Mo", 0.5311, 0.3621, 0.0507], ["Te", 0.1968, 0.0288, 0.9834], ["Te", 0.1971, 0.0328, 0.1246], ["Mo", 0.6966, 0.6962, 0.0525], ["Te", 0.362, 0.3618, 0.9809], ["Te", 0.3681, 0.3655, 0.1208], ["Mo", 0.8626, 0.0282, 0.0526], ["Te", 0.5298, 0.6962, 0.9818], ["Te", 0.5291, 0.6949, 0.1229], ["Mo", 0.6987, 0.196, 0.0515], ["Te", 0.3621, 0.8625, 0.9837], ["Te", 0.3642, 0.8629, 0.1242], ["Mo", 0.8628, 0.5284, 0.0528], ["Te", 0.5286, 0.1926, 0.9816], ["Te", 0.5347, 0.1983, 0.1217], ["Mo", 0.0297, 0.8644, 0.0544], ["Te", 0.698, 0.5301, 0.9815], ["Te", 0.6949, 0.5281, 0.1222], ["Mo", 0.0298, 0.3648, 0.0538], ["Te", 0.6968, 0.0276, 0.9817], ["Te", 0.6968, 0.0296, 0.123], ["Al", 0.2399, 0.9994, 0.4334], ["Ga", 0.0956, 0.1658, 0.7244], ["O", 0.5084, 0.4371, 0.2849], ["Al", 0.9166, 0.2484, 0.5074], ["Al", 0.6977, 0.1588, 0.6721], ["O", 0.1835, 0.7132, 0.3551], ["Ga", 0.4128, 0.6677, 0.586], ["O", 0.083, 0.0554, 0.5751], ["O", 0.2732, 0.3638, 0.6354], ["O", 0.3723, 0.4362, 0.723], ["O", 0.1194, 0.2239, 0.4444], ["O", 0.3833, 0.6118, 0.6579], ["Al", 0.8522, 0.7874, 0.2979], ["O", 0.7515, 0.1439, 0.8328], ["O", 0.8012, 0.6647, 0.2507], ["O", 0.6768, 0.4201, 0.3524], ["Ga", 0.1419, 0.1033, 0.8373], ["O", 0.5752, 0.7944, 0.6179], ["Ga", 0.0938, 0.5633, 0.7624], ["O", 0.9001, 0.9427, 0.2816], ["O", 0.8385, 0.7692, 0.4279], ["O", 0.4602, 0.5482, 0.5638], ["O", 0.7362, 0.8152, 0.5117], ["O", 0.9895, 0.8257, 0.3339], ["O", 0.711, 0.6292, 0.5773], ["O", 0.6005, 0.5239, 0.7813], ["Ga", 0.3727, 0.3077, 0.685], ["Al", 0.2909, 0.712, 0.6801], ["O", 0.73, 0.0575, 0.6418], ["Al", 0.6227, 0.0851, 0.524], ["Al", 0.7707, 0.7247, 0.6334], ["O", 0.4601, 0.3537, 0.5181], ["Ga", 0.9644, 0.7472, 0.3991], ["O", 0.1061, 0.8326, 0.4427], ["O", 0.2369, 0.2858, 0.5439], ["Al", 0.5413, 0.2765, 0.39], ["Al", 0.2114, 0.5858, 0.3398], ["O", 0.709, 0.447, 0.6914], ["Ga", 0.0931, 0.5159, 0.5602], ["Ga", 0.8573, 0.599, 0.5671], ["O", 0.2281, 0.0849, 0.4878], ["Ga", 0.6608, 0.1892, 0.7936], ["Al", 0.6319, 0.0753, 0.3204], ["O", 0.6098, 0.5911, 0.4612], ["O", 0.85, 0.3586, 0.4187], ["Al", 0.6312, 0.3728, 0.6327], ["Ga", 0.6352, 0.8793, 0.483], ["Ga", 0.1687, 0.3458, 0.2787], ["O", 0.9815, 0.0007, 0.4771], ["Ga", 0.4333, 0.5193, 0.7843], ["O", 0.8268, 0.8881, 0.6172], ["O", 0.5563, 0.1965, 0.5334], ["Al", 0.214, 0.75, 0.4238], ["Ga", 0.4339, 0.4486, 0.346], ["O", 0.8875, 0.6783, 0.6374], ["O", 0.0507, 0.4343, 0.8065], ["O", 0.4909, 0.7367, 0.5113], ["O", 0.6038, 0.0996, 0.7298], ["O", 0.5295, 0.6884, 0.7631], ["O", 0.9342, 0.5855, 0.3984], ["O", 0.9768, 0.5514, 0.7151], ["O", 0.4807, 0.3581, 0.6269], ["O", 0.972, 0.0551, 0.3649], ["Ga", 0.8701, 0.0689, 0.31], ["O", 0.6323, 0.8223, 0.413], ["O", 0.0388, 0.0545, 0.8941], ["O", 0.6089, 0.2158, 0.6382], ["O", 0.1015, 0.9541, 0.8008], ["Al", 0.0834, 0.7462, 0.5183], ["Al", 0.2669, 0.4674, 0.6868], ["O", 0.3358, 0.4728, 0.4472], ["Ga", 0.5277, 0.2784, 0.2671], ["Al", 0.3415, 0.8802, 0.5898], ["O", 0.2607, 0.3705, 0.3402], ["Ga", 0.7579, 0.1826, 0.4162], ["O", 0.447, 0.2021, 0.3292], ["O", 0.2182, 0.5729, 0.7179], ["O", 0.5998, 0.0262, 0.4569], ["O", 0.879, 0.4087, 0.3114], ["Al", 0.5253, 0.4284, 0.4589], ["Ga", 0.9901, 0.995, 0.6388], ["O", 0.8713, 0.1503, 0.4501], ["O", 0.0689, 0.4005, 0.6162], ["O", 0.2151, 0.3055, 0.2197], ["Ga", 0.5333, 0.736, 0.6894], ["O", 0.4541, 0.3613, 0.3993], ["O", 0.9949, 0.2413, 0.2958], ["Ga", 0.949, 0.8823, 0.7642], ["O", 0.3485, 0.1263, 0.5788], ["O", 0.8467, 0.2938, 0.6897], ["O", 0.1627, 0.7218, 0.7983], ["Ga", 0.1872, 0.9921, 0.5852], ["O", 0.2166, 0.872, 0.5511], ["O", 0.4829, 0.9847, 0.5602], ["O", 0.6904, 0.4078, 0.2471], ["Al", 0.622, 0.4057, 0.7525], ["Ga", 0.4751, 0.7408, 0.3775], ["O", 0.7316, 0.6771, 0.3386], ["O", 0.6126, 0.17, 0.3795], ["Al", 0.8244, 0.4428, 0.368], ["O", 0.4031, 0.1974, 0.2192], ["Ga", 0.4009, 0.1829, 0.5067], ["Al", 0.9722, 0.0968, 0.4291], ["O", 0.0174, 0.1735, 0.6508], ["Ga", 0.3622, 0.151, 0.7761], ["O", 0.6798, 0.7036, 0.6906], ["Al", 0.0345, 0.7496, 0.6702], ["O", 0.3312, 0.6923, 0.4221], ["Ga", 0.3432, 0.6043, 0.4806], ["Ga", 0.6791, 0.5268, 0.2975], ["Ga", 0.7105, 0.3564, 0.5131], ["Ga", 0.4395, 0.9739, 0.711], ["O", 0.951, 0.7661, 0.5281], ["Al", 0.3861, 0.383, 0.5746], ["O", 0.2929, 0.4556, 0.8216], ["O", 0.3098, 0.9363, 0.2807], ["Al", 0.9973, 0.378, 0.3209], ["Al", 0.9907, 0.3011, 0.6707], ["O", 0.3694, 0.7003, 0.3173], ["O", 0.4976, 0.9393, 0.354], ["Al", 0.1412, 0.3648, 0.796], ["Ga", 0.3368, 0.8359, 0.3205], ["Al", 0.713, 0.9379, 0.6014], ["O", 0.5135, 0.6133, 0.3685], ["Ga", 0.1646, 0.8568, 0.7598], ["O", 0.3097, 0.7368, 0.6108], ["O", 0.7044, 0.0066, 0.2747], ["O", 0.3095, 0.1863, 0.8361], ["O", 0.1052, 0.4474, 0.3802], ["Al", 0.0563, 0.9948, 0.3302], ["O", 0.7996, 0.7979, 0.7943], ["O", 0.0366, 0.628, 0.5726], ["O", 0.1867, 0.7735, 0.6923], ["Al", 0.6726, 0.6938, 0.4035], ["O", 0.1138, 0.647, 0.4734], ["O", 0.0868, 0.1977, 0.7971], ["Al", 0.6746, 0.6871, 0.7603], ["O", 0.1402, 0.4839, 0.284], ["O", 0.0002, 0.1944, 0.5415], ["O", 0.8517, 0.5175, 0.4996], ["O", 0.7782, 0.121, 0.3525], ["O", 0.9993, 0.7786, 0.7341], ["O", 0.3884, 0.9899, 0.6445], ["O", 0.767, 0.2346, 0.5167], ["O", 0.3297, 0.9896, 0.7562], ["O", 0.4399, 0.8251, 0.7077], ["Al", 0.9593, 0.5023, 0.4582], ["Ga", 0.2518, 0.1823, 0.2236], ["Al", 0.4853, 0.0277, 0.414], ["Al", 0.4814, 0.1149, 0.5973], ["Ga", 0.6116, 0.6505, 0.5295], ["O", 0.4236, 0.1336, 0.4343], ["Al", 0.8845, 0.8409, 0.4915], ["Al", 0.8321, 0.4227, 0.7172], ["O", 0.7338, 0.3596, 0.7747], ["O", 0.6979, 0.9939, 0.5388], ["O", 0.327, 0.9109, 0.4257], ["O", 0.969, 0.0003, 0.7139], ["O", 0.5999, 0.1574, 0.2696], ["O", 0.5129, 0.1709, 0.8196], ["Al", 0.118, 0.1424, 0.511], ["Ga", 0.1219, 0.2775, 0.5932], ["O", 0.0088, 0.414, 0.5016], ["O", 0.1141, 0.3388, 0.7197], ["O", 0.625, 0.3593, 0.4519], ["O", 0.1932, 0.0274, 0.3715], ["O", 0.737, 0.4269, 0.5818], ["Ga", 0.2993, 0.0606, 0.3134], ["O", 0.1702, 0.0771, 0.2787], ["O", 0.0894, 0.9085, 0.6429], ["O", 0.2574, 0.5681, 0.5429], ["Ga", 0.1976, 0.3714, 0.4101], ["O", 0.2431, 0.1641, 0.7143], ["O", 0.4795, 0.2786, 0.7329], ["H", 0.7536, 0.3897, 0.2621], ["H", 0.8418, 0.6459, 0.2228], ["H", 0.6266, 0.1463, 0.2355], ["H", 0.6809, 0.9598, 0.2425], ["H", 0.1479, 0.7148, 0.8355], ["H", 0.9628, 0.0531, 0.8835], ["H", 0.7359, 0.062, 0.8223], ["H", 0.4975, 0.1758, 0.8562]]}, "structure_after_r2scan": {"lattice_angstrom": [[12.271, 0.0, 0.0], [-6.135, 10.627, 0.0], [0.0, 0.0, 25.509]], "sites_fractional": [["Mo", 0.2073, 0.8006, 0.053], ["Te", 0.8745, 0.4505, 0.9779], ["Te", 0.8749, 0.45, 0.126], ["Mo", 0.3935, 0.1158, 0.0538], ["Te", 0.0405, 0.7848, 0.9789], ["Te", 0.0395, 0.7806, 0.127], ["Mo", 0.2075, 0.3018, 0.053], ["Te", 0.87, 0.9457, 0.9801], ["Te", 0.8717, 0.9494, 0.1278], ["Mo", 0.3904, 0.6171, 0.0521], ["Te", 0.0405, 0.2826, 0.9786], ["Te", 0.0398, 0.285, 0.1264], ["Mo", 0.5237, 0.9331, 0.0531], ["Te", 0.2074, 0.6179, 0.9884], ["Te", 0.2072, 0.6165, 0.1162], ["Mo", 0.5232, 0.4323, 0.0517], ["Te", 0.2083, 0.1152, 0.9918], ["Te", 0.2074, 0.1162, 0.1129], ["Mo", 0.7055, 0.7983, 0.0541], ["Te", 0.3727, 0.4496, 0.978], ["Te", 0.3763, 0.4528, 0.126], ["Mo", 0.8907, 0.1158, 0.0529], ["Te", 0.5418, 0.7842, 0.9792], ["Te", 0.5383, 0.782, 0.1271], ["Mo", 0.7085, 0.3007, 0.052], ["Te", 0.3745, 0.9501, 0.9792], ["Te", 0.3745, 0.9486, 0.1279], ["Mo", 0.8904, 0.6165, 0.0521], ["Te", 0.5403, 0.2814, 0.9784], ["Te", 0.5439, 0.2855, 0.1259], ["Mo", 0.0209, 0.9307, 0.0538], ["Te", 0.7066, 0.6169, 0.9888], ["Te", 0.706, 0.6139, 0.1156], ["Mo", 0.0241, 0.4342, 0.0519], ["Te", 0.7074, 0.1159, 0.9891], ["Te", 0.7074, 0.1174, 0.1162], ["Al", 0.2413, 0.9864, 0.4294], ["Ga", 0.0939, 0.1485, 0.7248], ["O", 0.5073, 0.4172, 0.2851], ["Al", 0.915, 0.2317, 0.5065], ["Al", 0.6939, 0.1398, 0.6733], ["O", 0.1795, 0.6934, 0.3545], ["Ga", 0.4099, 0.6487, 0.5866], ["O", 0.0792, 0.0366, 0.5741], ["O", 0.271, 0.3455, 0.6357], ["O", 0.3696, 0.4179, 0.7234], ["O", 0.1174, 0.2071, 0.4435], ["O", 0.3791, 0.5933, 0.6586], ["Al", 0.8474, 0.7696, 0.2979], ["O", 0.7564, 0.126, 0.8295], ["O", 0.7987, 0.6456, 0.252], ["O", 0.6763, 0.4011, 0.3522], ["Ga", 0.1427, 0.0923, 0.8393], ["O", 0.5719, 0.7767, 0.6189], ["Ga", 0.0913, 0.5455, 0.7643], ["O", 0.8877, 0.9205, 0.2798], ["O", 0.8362, 0.7521, 0.4286], ["O", 0.4596, 0.5303, 0.5653], ["O", 0.7338, 0.7985, 0.512], ["O", 0.986, 0.8102, 0.3337], ["O", 0.7102, 0.6128, 0.5773], ["O", 0.5976, 0.5049, 0.7822], ["Ga", 0.3705, 0.2898, 0.6853], ["Al", 0.2859, 0.6929, 0.6807], ["O", 0.7289, 0.0403, 0.643], ["Al", 0.6196, 0.0662, 0.524], ["Al", 0.7686, 0.707, 0.6338], ["O", 0.4598, 0.3359, 0.5183], ["Ga", 0.9625, 0.732, 0.3985], ["O", 0.1061, 0.8187, 0.4407], ["O", 0.2361, 0.2674, 0.5439], ["Al", 0.5408, 0.2577, 0.3902], ["Al", 0.2067, 0.5678, 0.3367], ["O", 0.707, 0.428, 0.693], ["Ga", 0.09, 0.4982, 0.5604], ["Ga", 0.8561, 0.583, 0.5675], ["O", 0.2269, 0.0684, 0.4857], ["Ga", 0.657, 0.168, 0.7947], ["Al", 0.6316, 0.0577, 0.3191], ["O", 0.6081, 0.5731, 0.4617], ["O", 0.8516, 0.3443, 0.4182], ["Al", 0.6308, 0.3558, 0.6337], ["Ga", 0.631, 0.8618, 0.4833], ["Ga", 0.1705, 0.3283, 0.2773], ["O", 0.9793, 0.9842, 0.4763], ["Ga", 0.4308, 0.5, 0.785], ["O", 0.8235, 0.8702, 0.6181], ["O", 0.5545, 0.1784, 0.5343], ["Al", 0.2104, 0.7339, 0.4226], ["Ga", 0.4328, 0.4292, 0.346], ["O", 0.8873, 0.6632, 0.6383], ["O", 0.0479, 0.4156, 0.8077], ["O", 0.4879, 0.7175, 0.5126], ["O", 0.5982, 0.0799, 0.7304], ["O", 0.526, 0.6689, 0.763], ["O", 0.9318, 0.5697, 0.3986], ["O", 0.9719, 0.5341, 0.719], ["O", 0.4797, 0.3401, 0.6275], ["O", 0.9724, 0.0379, 0.3633], ["Ga", 0.8691, 0.0508, 0.3077], ["O", 0.6279, 0.8018, 0.4138], ["O", 0.0477, 0.0769, 0.8963], ["O", 0.6067, 0.1981, 0.639], ["O", 0.0964, 0.9388, 0.8045], ["Al", 0.0823, 0.7303, 0.5185], ["Al", 0.2636, 0.4485, 0.6873], ["O", 0.3312, 0.4569, 0.447], ["Ga", 0.527, 0.2604, 0.2685], ["Al", 0.339, 0.8627, 0.5908], ["O", 0.2597, 0.3524, 0.3399], ["Ga", 0.7614, 0.1694, 0.414], ["O", 0.4494, 0.1817, 0.3309], ["O", 0.2136, 0.5537, 0.7185], ["O", 0.5924, 0.0011, 0.4581], ["O", 0.8791, 0.3922, 0.3105], ["Al", 0.5269, 0.4106, 0.4592], ["Ga", 0.9872, 0.9793, 0.6388], ["O", 0.8698, 0.133, 0.4492], ["O", 0.0653, 0.3824, 0.6164], ["O", 0.2264, 0.2963, 0.2194], ["Ga", 0.5292, 0.7175, 0.69], ["O", 0.4544, 0.344, 0.3999], ["O", 0.9957, 0.2227, 0.2933], ["Ga", 0.9463, 0.8682, 0.766], ["O", 0.3458, 0.1091, 0.5787], ["O", 0.8437, 0.2751, 0.691], ["O", 0.1591, 0.7045, 0.8], ["Ga", 0.1846, 0.9755, 0.5854], ["O", 0.215, 0.8552, 0.5517], ["O", 0.4812, 0.9671, 0.5618], ["O", 0.6869, 0.3896, 0.2463], ["Al", 0.6191, 0.3862, 0.7538], ["Ga", 0.4707, 0.7192, 0.3783], ["O", 0.7315, 0.6565, 0.3401], ["O", 0.6147, 0.1525, 0.3807], ["Al", 0.8257, 0.4274, 0.3671], ["O", 0.3826, 0.1557, 0.2322], ["Ga", 0.3988, 0.1646, 0.5062], ["Al", 0.9709, 0.0792, 0.4276], ["O", 0.0147, 0.1553, 0.65], ["Ga", 0.3594, 0.1326, 0.7766], ["O", 0.676, 0.6835, 0.6905], ["Al", 0.0339, 0.7379, 0.6714], ["O", 0.3315, 0.6805, 0.4239], ["Ga", 0.3388, 0.5876, 0.4809], ["Ga", 0.6783, 0.5084, 0.2974], ["Ga", 0.709, 0.3385, 0.514], ["Ga", 0.4338, 0.9543, 0.7118], ["O", 0.9502, 0.7505, 0.5281], ["Al", 0.3851, 0.365, 0.5747], ["O", 0.2901, 0.4369, 0.8218], ["O", 0.3037, 0.9129, 0.279], ["Al", 0.996, 0.3586, 0.3179], ["Al", 0.9867, 0.2817, 0.6706], ["O", 0.3665, 0.6822, 0.3182], ["O", 0.4983, 0.9239, 0.3527], ["Al", 0.1381, 0.3465, 0.7966], ["Ga", 0.335, 0.8203, 0.3213], ["Al", 0.7097, 0.9202, 0.6024], ["O", 0.5119, 0.5946, 0.3682], ["Ga", 0.1603, 0.8397, 0.7628], ["O", 0.3064, 0.7188, 0.6115], ["O", 0.7015, 0.9906, 0.2727], ["O", 0.3101, 0.1713, 0.8363], ["O", 0.1034, 0.4296, 0.3779], ["Al", 0.0595, 0.979, 0.3293], ["O", 0.7952, 0.7801, 0.7942], ["O", 0.0346, 0.6111, 0.5725], ["O", 0.1825, 0.755, 0.6933], ["Al", 0.6707, 0.6755, 0.4038], ["O", 0.1116, 0.6319, 0.4732], ["O", 0.0858, 0.1811, 0.7966], ["Al", 0.6713, 0.6678, 0.7602], ["O", 0.1389, 0.4654, 0.2816], ["O", 0.9998, 0.1792, 0.5405], ["O", 0.8488, 0.5007, 0.5], ["O", 0.7802, 0.1064, 0.3504], ["O", 0.9984, 0.7659, 0.7356], ["O", 0.385, 0.9729, 0.6453], ["O", 0.7647, 0.216, 0.516], ["O", 0.3246, 0.9707, 0.7572], ["O", 0.4348, 0.8058, 0.7087], ["Al", 0.9566, 0.4871, 0.4583], ["Ga", 0.2384, 0.1569, 0.2171], ["Al", 0.4851, 0.0093, 0.413], ["Al", 0.4787, 0.098, 0.5979], ["Ga", 0.6092, 0.6335, 0.5296], ["O", 0.4245, 0.116, 0.435], ["Al", 0.8824, 0.8247, 0.4917], ["Al", 0.8296, 0.4032, 0.7195], ["O", 0.7292, 0.3388, 0.7764], ["O", 0.6951, 0.976, 0.5399], ["O", 0.3247, 0.8946, 0.421], ["O", 0.9666, 0.9837, 0.7145], ["O", 0.6006, 0.1415, 0.269], ["O", 0.5078, 0.1452, 0.8209], ["Al", 0.117, 0.1254, 0.5098], ["Ga", 0.1204, 0.2602, 0.5926], ["O", 0.0059, 0.3979, 0.5016], ["O", 0.1107, 0.32, 0.7195], ["O", 0.625, 0.341, 0.4523], ["O", 0.1991, 0.0154, 0.3667], ["O", 0.7369, 0.4101, 0.5829], ["Ga", 0.3024, 0.0512, 0.3027], ["O", 0.1562, 0.0536, 0.2737], ["O", 0.0884, 0.8951, 0.6439], ["O", 0.2545, 0.5492, 0.5436], ["Ga", 0.1955, 0.3549, 0.4089], ["O", 0.2409, 0.1459, 0.7147], ["O", 0.4771, 0.2601, 0.7337], ["H", 0.7523, 0.3723, 0.2591], ["H", 0.8156, 0.6325, 0.2164], ["H", 0.6299, 0.1315, 0.2351], ["H", 0.6714, 0.9323, 0.2439], ["H", 0.1634, 0.7022, 0.8377], ["H", 0.9815, 0.0906, 0.8832], ["H", 0.7338, 0.04, 0.8225], ["H", 0.4953, 0.159, 0.857]]}, "definitions": "The barrier for holes is the channel's valence edge less the insulator's, and that for electrons is the insulator's conduction edge less the channel's. By our own rule, the glass's valence edge passes over one filled level for every 20 anions, which in oxides usually puts it 0.2 to 0.7 eV under the highest, and with nitrogen can put it further. Its conduction edge passes over up to as many empty levels that are spread over fewer than ten atoms.", "run_times": ["r²SCAN and HSE06 on the channel in our DFT code, 2 runs (3 to 12 atoms): 17 to 235 s each on 16 vCPUs (AMD EPYC, Intel Xeon).", "melt, quench and vibrations of the glass with PET-MAD, 6 runs (125 atoms): 2,563 to 3,198 s each on 4 vCPUs (AMD EPYC).", "r²SCAN relaxation of the glass in our DFT code, 6 runs (125 atoms): 83 to 258 s each on 16 vCPUs (AMD EPYC).", "levels of the glass in our DFT code, once with HSE06 and twice with dielectric-dependent PBE0, 6 runs (125 atoms): 264 to 330 s each on 16 vCPUs (AMD EPYC).", "melt and quench of the film with PET-MAD, 16 runs (182 atoms): 2,465 to 5,825 s each on 4 vCPUs (AMD EPYC).", "relaxation of the sheet on the film with PET-MAD and D3, 16 runs (218 atoms): 410 to 1,453 s each on 4 vCPUs (AMD EPYC).", "r²SCAN+rVV10 relaxation of the stack in our DFT code, 16 runs (218 atoms): 96 to 310 s each on 16 vCPUs (AMD EPYC, Intel Xeon)."]}